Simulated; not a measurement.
{"formula": "SrZn2Sb2", "space_group": "P-3m1", "property": "point defect", "of": {"defect": "interstitial Zn"}, "method": {"name": "r²SCAN+rVV10 supercell at one k-point, searched from several starting structures in PBEsol, corrected for its size, and set against HSE06's band edges", "program": "VASP 6.6.1, with our DFT code for the band edges and the permittivity, and pydefect 0.10.1 for the correction", "known_error": "This sort of defect wasn't checked systematically, but donors' levels deeper than 0.1 eV were 0.4 eV from measured ones on average, and anion vacancies' 0.6 eV; formation energies were 0.5 eV off for Schottky and Frenkel pairs, nearly all in halides, and a like calculation of neutral oxygen vacancies was 0.8 eV off; those tests had no host whose gap r²SCAN closes."}, "notes": ["Charges from +2 to 0 were calculated, in a supercell of 50 atoms whose images lie 10.9 Å apart. There, at one mean-value k-point, away from Γ, VASP relaxed six defect structures with PBEsol, and then, with r²SCAN+rVV10, the best at each charge that the defect held. A relaxation stops, often at its first step in the second functional, once it is predicted to gain under 4 meV more in the first or 8 meV in the second, and that gain is counted. One that runs out of steps may have up to 50 meV left. The size correction (after Kumagai and Oba) uses a static permittivity of 18 to 21 by axis, from our DFT code's perturbation theory with r²SCAN. That functional gives this crystal next to no gap, so the permittivity is a rough one, from a coarse k-mesh that avoids the points of high symmetry."], "caution": "Some of these results are doubtful; see the notes after them.", "structure": {"cell": {"a": 4.486, "c": 7.684}, "sites": [["Sr", "1a", 0, 0, 0], ["Zn", "2d", "1/3", "2/3", 0.3669], ["Sb", "2d", "1/3", "2/3", 0.729]], "relaxed_in": "r²SCAN+rVV10", "starting_structure": "a measured one from the Crystallography Open Database"}, "values": {"host_band_gap_eV": 0.38, "stable_charges": [1, 0], "further_charges_may_be_stable": true, "transition_levels": [{"charges": "+1/0", "above_valence_band_eV": 0.12, "below_conduction_band_eV": 0.26}], "formation_energy_with_fermi_level_at_valence_band_top_eV": {"+2": 2.02, "+1": 1.52, "0": 1.63}, "formation_energy_with_fermi_level_in_mid_gap_eV": 1.63, "growth_for_these_energies": {"favours_the_defect": "most", "chemical_potentials_from_elements_at_0_K_eV": {"Zn": -0.02}, "in_equilibrium_with": ["solid ZnSb from the Materials Project", "solid Sr₄Zn₅₁ from the Materials Project"]}, "opposite_growth": {"chemical_potentials_from_elements_at_0_K_eV": {"Zn": -0.2}, "in_equilibrium_with": ["solid SrZnSb₂ from the Materials Project"], "adds_to_formation_energy_eV": 0.18}, "unpaired_electrons": {"+1": 1, "0": 0}}, "ground_state": {"method": "r²SCAN+rVV10", "program": "our DFT code", "energy_above_hull_meV_per_atom": 0, "magnetic_order": "none"}, "notes_on_the_results": {"notes": ["Aligned by the mean electrostatic potential, HSE06's valence-band top lies 0.15 eV below r²SCAN+rVV10's, and its conduction-band bottom 0.25 eV above r²SCAN+rVV10's, whose bands overlap by 0.02 eV with the supercell's settings. Since its bands meet or nearly do, r²SCAN+rVV10's edges needn't be the same states as HSE06's, so whatever rests on them is rough. Spin–orbit coupling is left out, and may narrow that gap by up to a few tenths of an eV. Unless it is said below, a deep level stays put while those edges move, so its depth changes by that edge's shift.", "At a charge of +1, with one unpaired electron and 39% of the atoms' spin on one Zn, it has 6 Zn at 2.83 to 2.93 Å, 6 Sb at 3.03 to 3.27 Å and 2 Sr at 3.76 to 3.82 Å. At a charge of 0, it has 6 Zn at 2.83 to 2.88 Å, 6 Sb at 3.14 to 3.18 Å and 2 Sr at 3.73 Å.", "From its element at 0 K, whatever else that would form, it costs 0.02 eV less.", "No run was made at a negative charge, since the search stops where PBEsol shows no level of the defect's own for more electrons, so such a state isn't ruled out.", "At a charge of +2, where it isn't stable, the last carriers may be the band's own, which only so small a cell holds near the defect. The level (+1/0) lies inside r²SCAN's own valence band, and would leave the gap if it moved with that edge to HSE06's. Each charge's spin was chosen at a k-point that splits degenerate levels, and in PBEsol unless another came close there, so a higher one may be the true one. Only its likeliest places were calculated, so a lower one may have been missed. Only the nearest neighbours are listed, so longer bonds may be left out.", "The remaining notes are on the crystal's structure and ground state.", "Learned potentials relaxed some other structures of this formula and put them higher, and DFT didn't calculate them, so one may still be lower.", "The ground state's bands, in r²SCAN+rVV10, touch or overlap only slightly, and that functional can close a real gap."]}, "run_times": {"this_property": ["Our DFT code, r²SCAN single point, 2 runs (5 atoms): 6 s (75 k-points) and 9 s (847 k-points) on 4 vCPUs (AMD EPYC).", "Our DFT code, r²SCAN single point with band energies, 2 runs (5 atoms, 375 k-points): 7 s (bands at 9 k-points) and 15 s (bands at 203 k-points) on 4 vCPUs (AMD EPYC).", "Our DFT code, r²SCAN single point with band energies (5 atoms, 375 k-points, bands at 679 k-points): 8 s on 16 vCPUs (AMD EPYC).", "Our DFT code, HSE06 single point with band energies, 4 runs (5 atoms, 144 k-points): from 32 s (bands at 1 k-point) to 52 s (bands at 4 k-points) on 16 vCPUs (AMD EPYC), summing to 3.0 min.", "Our DFT code, r²SCAN single point with band energies (5 atoms, 196 k-points, bands at 4 k-points): 6 s on 4 vCPUs (AMD EPYC).", "Our DFT code, r²SCAN DFPT permittivity and Born charges with their ground state (5 atoms, 75 k-points): 2.4 min on 4 vCPUs (AMD EPYC).", "Our DFT code, r²SCAN DFPT Γ-point phonons with their ground state (5 atoms, 75 k-points): 4.7 min on 4 vCPUs (AMD EPYC).", "pydefect, finite-size charge corrections, 6 runs: 1 to 3 s each on 4 vCPUs (AMD EPYC), summing to 12 s.", "Its runs, timed or not, include those on the perfect crystal, and any on an element, but not those behind its hull of competing phases."]}}